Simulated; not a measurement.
{"formula": "C", "space_group": "P6_3/mmc", "property": "the elastic constants, and the bulk, shear and Young's moduli", "method": {"name": "small strains, starting from the crystal as relaxed in BEEF-vdW", "program": "VASP 6.6.1", "run_in": "BEEF-vdW", "as_run": ["VASP strained the relaxed crystal, in BEEF-vdW."], "by_quantity": ["elastic constant C₁₁, elastic constant C₁₂, elastic constant C₁₃, elastic constant C₃₃, elastic constant C₄₄, elastic constant C₆₆: BEEF-vdW; from a calculation that gave no moduli"], "in_general": "The cell is strained slightly along each independent direction, its atoms are relaxed, and the elastic constants are read from the stresses, in the ground state's own method and magnetic order. The moduli are Hill's means for a dense polycrystal at 0 K. They say how a perfect crystal gives at first, and nothing of when it yields or breaks. Our DFT code, VASP or ABINIT gives the forces and stresses, and our own scripts fit the constants to them. Outside our DFT code they also relax the atoms, and they correct VASP's stress for its cutoff."}, "notes": ["VASP strained the relaxed crystal, in BEEF-vdW."], "caution": "Some of these results are doubtful; see the notes after them.", "values": {"bulk_modulus_in_GPa": null, "shear_modulus_in_GPa": null, "Young's_modulus_in_GPa": null}, "structure": {"cell": {"a": 2.465, "c": 7.405}, "sites": [["C", "2b", 0, 0, 0.25], ["C", "2c", "1/3", "2/3", 0.25]], "relaxed_in": "BEEF-vdW", "starting_structure": "a measured one from the Crystallography Open Database"}, "notes_on_the_results": {"notes": ["Elastic constants in GPa (atoms relaxed under strains of about 1%, x along a and y in the plane of a and b): C₁₁ = 955, C₁₂ = 160, C₁₃ = −2.6, C₃₃ = 19.9, C₄₄ = 1.3.", "Hill's mean would give a bulk modulus of 134 GPa and a shear modulus of 101 GPa. Those may be far off, and don't count as results, since the strain ε₄ costs too little to tell whether the crystal is mechanically stable."]}, "run_times": {"this_calculation": ["The learned potential PET-OMat, finite-difference Hessian to precondition DFT's relaxation, 4 runs (4 atoms): 1 to 9 s each on 4 vCPUs (AMD EPYC), summing to 20 s.", "VASP, BEEF-vdW relaxation in a fixed cell for the elastic constants, 4 runs (4 atoms, 1,734 k-points): from 18 s (1 step) to 92 s (2 steps) on 16 vCPUs, summing to 3.4 min.", "Together these used 56 vCPU-minutes."]}}